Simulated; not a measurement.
{"formula": "BaAu2GeS4", "space_group": "I222", "property": "Pockels effect", "method": {"name": "r²SCAN perturbation theory for χ⁽²⁾, the Raman tensors and the Born charges, and r²SCAN+rVV10 finite displacements for the vibrations at Γ, in a clamped cell at 0 K and at low optical frequency", "program": "The DFT code, with our own scripts for combining those by Veithen, Gonze and Ghosez's formula", "known_error": "In our tests on three crystals whose gaps in r²SCAN are under 1.5 eV, CdSe's r was 0.9 times the measured one, GaAs's 1.4 times, and CuCl's had the wrong sign."}, "notes": ["r is in Voigt's notation, with x, y and z along a, b and c. Symmetry gives the entries that aren't listed, and all change sign in the inverted crystal.", "Each largest value is over all polarisations of the light and directions of the field. The field's sense, which isn't given, is the one that makes r positive, and its parts' signs follow that.", "A field E changes the refractive index n by −n³rE/2.", "A direction in square brackets is a lattice vector's.", "The values leave out spin–orbit coupling."], "caution": "The crystal's structure or ground state is in some doubt; see the notes after the results.", "structure": {"cell": {"a": 6.365, "b": 7.697, "c": 8.048}, "sites": [["Ba", "2a", 0, 0, 0], ["Au", "4j", 0, 0.5, 0.1805], ["Ge", "2c", 0, 0, 0.5], ["S", "8k", 0.1976, 0.1696, 0.6636]], "relaxed_in": "r²SCAN+rVV10", "starting_structure": "a calculated one, made by putting other elements into a structure from the Materials Project or the Crystallography Open Database and relaxing it with the learned potential PET-OMat"}, "values": {"largest_r_pm_per_V": 5.68, "largest_n3r_pm_per_V": 81.1, "largest_n3r_over_the_permittivity_along_the_field_pm_per_V": 6.47, "of_the_largest_r": {"light_polarised": "along [011]", "field": "along a", "electrons_part_pm_per_V": 1.62, "ions_part_pm_per_V": 4.06, "clamped_permittivity_along_the_field": 12.5, "vibrations_that_give_most": [{"frequency_cm-1": 38, "part_pm_per_V": 5.17, "kinetic_energy": "55% on Ba, 30% on Au and 14% on S"}, {"frequency_cm-1": 54, "part_pm_per_V": -1.23, "kinetic_energy": "81% on Au and 18% on Ba"}]}, "r_pm_per_V": {"r41": -5.68, "r52": -2.31, "r63": -1.61}, "electrons_parts_pm_per_V": {"r41": -1.62, "r52": -1.41, "r63": -1.33}, "ions_parts_pm_per_V": {"r41": -4.06, "r52": -0.91, "r63": -0.28}, "refractive_indices_for_light_polarised": {"along a": 2.642, "along b": 2.461, "along c": 2.391}}, "ground_state": {"method": "r²SCAN+rVV10", "program": "dft", "energy_above_hull_meV_per_atom": 16, "magnetic_order": "none"}, "notes_on_the_results": {"notes": ["The electrons' response keeps r²SCAN's own gap, which is about 1.1 eV on its k-mesh, though a mesh can miss the band edges. The cell is clamped, as above its acoustic resonances, so the part that a piezoelectric strain adds is left out.", "An assumed error of 0.06 eV/Å² in the force constants could change the largest r by about 0.65 pm/V.", "The product n³r is largest for about the same light and field as r.", "The ratio of n³r to the clamped permittivity along the field is largest for about the same light and field as r.", "The remaining notes are on the crystal's structure and ground state.", "The crystal lies 16 meV per atom above another structure of this formula, one built by analogy with a form of BaAu₂SnS₄, in space group C222_1.", "At its size, the gap in r²SCAN+rVV10 is typically 20 to 40% too narrow, by our tests, and can be under half the real one."]}, "run_times": {"this_property": ["r²SCAN DFPT Raman tensors and χ⁽²⁾ with their ground state (8 atoms, 4×4×4 k-mesh, 7×7×7 k-mesh for the density and further k-points of its own for the field's response): 4.2 min on 16 vCPUs (Intel Xeon).", "r²SCAN+rVV10 finite-difference Γ-point phonons with their ground state (8 atoms, 5×5×5 k-mesh): 46 s on 16 vCPUs (AMD EPYC).", "r²SCAN DFPT permittivity and Born charges with their ground state (8 atoms, 5×5×5 k-mesh, further k-points of its own for the field's response): 24 s on 16 vCPUs (AMD EPYC).", "Together these used 86 vCPU-minutes."]}}